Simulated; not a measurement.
{"series": "Ions by the loss of Cl from SiFₙCl2, in the gas", "what_changes": "the number of F ligands, n", "about": "These values are gathered from the members' own records, and the series may have further members that aren't given here. A pair of members is compared in the methods that have both. The methods disagree on it if two put it in opposite orders, each by more than any stated margin, and it's otherwise too close to tell if one is within that margin. Signs are counted likewise. A percentage is null where the mean size is within the margin. Agreement between methods doesn't show that they're right.", "quantities": [{"quantity": "the threshold at 0 K of dissociative attachment, with the electron on what is lost, in eV", "methods_and_checks": ["A threshold is the least energy that an electron has to bring for the parts at rest, with no barrier or resonance calculated, and a negative one means that the step gives out energy. Single points in PySCF, in a triple-zeta basis with diffuse functions (quadruple zeta for CCSD(T)), on ωB97X-D3(BJ) structures, with a shared spin–orbit shift and, unless the value is vertical, zero-point energy. A member may never have been made. Each ion has the lowest form that any start reached. Other isomers weren't searched for, and may lie lower. Thresholds of attachment aren't checked against measurements."], "members": [{"member": "e⁻ + SiCl2 → SiCl + Cl⁻", "ωB97M-V": 0.96, "PBE0-D3(BJ)": 0.88, "r²SCAN-D4": 0.86, "B2GP-PLYP-D3(BJ)": 0.87, "CCSD(T)": 0.89}, {"member": "e⁻ + SiFCl2 → SiFCl + Cl⁻", "ωB97M-V": -0.98, "PBE0-D3(BJ)": -0.61, "r²SCAN-D4": -0.49, "B2GP-PLYP-D3(BJ)": -0.76, "CCSD(T)": -0.83}, {"member": "e⁻ + SiF2Cl2 → SiF2Cl + Cl⁻", "ωB97M-V": 1.41, "PBE0-D3(BJ)": 1.28, "r²SCAN-D4": 1.24, "B2GP-PLYP-D3(BJ)": 1.33, "CCSD(T)": 1.42}], "agreement": {"margin": 0.05, "all methods": {"on_each_member's_sign": {"agree": 3, "disagree": 0}, "on_each_pair's_order": {"agree": 3, "disagree": 0}}, "PBE0-D3(BJ) against ωB97M-V": {"on_each_member's_sign": {"agree": 3, "disagree": 0}, "on_each_pair's_order": {"agree": 3, "disagree": 0}, "mean_difference": 0.0533, "mean_absolute_difference_as_percent_of_the_mean_size": 17.3, "mean_absolute_difference_in_changes_between_members_as_percent_of_their_mean_size": 20.9}, "r²SCAN-D4 against ωB97M-V": {"on_each_member's_sign": {"agree": 3, "disagree": 0}, "on_each_pair's_order": {"agree": 3, "disagree": 0}, "mean_difference": 0.0733, "mean_absolute_difference_as_percent_of_the_mean_size": 22.7, "mean_absolute_difference_in_changes_between_members_as_percent_of_their_mean_size": 27.6}, "B2GP-PLYP-D3(BJ) against ωB97M-V": {"on_each_member's_sign": {"agree": 3, "disagree": 0}, "on_each_pair's_order": {"agree": 3, "disagree": 0}, "mean_difference": 0.0167, "mean_absolute_difference_as_percent_of_the_mean_size": 11.6, "mean_absolute_difference_in_changes_between_members_as_percent_of_their_mean_size": 13.0}, "CCSD(T) against ωB97M-V": {"on_each_member's_sign": {"agree": 3, "disagree": 0}, "on_each_pair's_order": {"agree": 3, "disagree": 0}, "mean_difference": 0.03, "mean_absolute_difference_as_percent_of_the_mean_size": 6.9, "mean_absolute_difference_in_changes_between_members_as_percent_of_their_mean_size": 9.2}}}, {"quantity": "the threshold at 0 K of dissociative ionisation, in eV", "methods_and_checks": ["A threshold is the least energy that an electron has to bring for the parts at rest, with no barrier or resonance calculated, and a negative one means that the step gives out energy. Single points in PySCF, in a triple-zeta basis with diffuse functions (quadruple zeta for CCSD(T)), on ωB97X-D3(BJ) structures, with a shared spin–orbit shift and, unless the value is vertical, zero-point energy. A member may never have been made. Each ion has the lowest form that any start reached. Other isomers weren't searched for, and may lie lower. The check that follows covers only the members that are marked as within it. On 16 measured thresholds of dissociative ionisation (of halomethanes, three hydrides and three carbonyls), ωB97M-V is off by a mean of 0.25 eV (2.1%), which passes the limit of 3% that was set beforehand, as do its trends."], "members": [{"member": "e⁻ + SiCl2 → SiCl⁺ + Cl + 2 e⁻", "ωB97M-V": 11.66, "PBE0-D3(BJ)": 11.85, "r²SCAN-D4": 11.92, "B2GP-PLYP-D3(BJ)": 11.66, "CCSD(T)": 11.71}, {"member": "e⁻ + SiFCl2 → SiFCl⁺ + Cl + 2 e⁻", "ωB97M-V": 12.73, "PBE0-D3(BJ)": 12.87, "r²SCAN-D4": 12.89, "B2GP-PLYP-D3(BJ)": 12.74, "CCSD(T)": 12.81}, {"member": "e⁻ + SiF2Cl2 → SiF2Cl⁺ + Cl + 2 e⁻", "ωB97M-V": 13.44, "PBE0-D3(BJ)": 13.47, "r²SCAN-D4": 13.5, "B2GP-PLYP-D3(BJ)": 13.38, "CCSD(T)": 13.46}], "agreement": {"margin": 0.05, "all methods": {"on_each_member's_sign": {"agree": 3, "disagree": 0}, "on_each_pair's_order": {"agree": 3, "disagree": 0}}, "PBE0-D3(BJ) against ωB97M-V": {"on_each_member's_sign": {"agree": 3, "disagree": 0}, "on_each_pair's_order": {"agree": 3, "disagree": 0}, "mean_difference": 0.12, "mean_absolute_difference_as_percent_of_the_mean_size": 1.0, "mean_absolute_difference_in_changes_between_members_as_percent_of_their_mean_size": 9.0}, "r²SCAN-D4 against ωB97M-V": {"on_each_member's_sign": {"agree": 3, "disagree": 0}, "on_each_pair's_order": {"agree": 3, "disagree": 0}, "mean_difference": 0.16, "mean_absolute_difference_as_percent_of_the_mean_size": 1.3, "mean_absolute_difference_in_changes_between_members_as_percent_of_their_mean_size": 11.2}, "B2GP-PLYP-D3(BJ) against ωB97M-V": {"on_each_member's_sign": {"agree": 3, "disagree": 0}, "on_each_pair's_order": {"agree": 3, "disagree": 0}, "mean_difference": -0.0167, "mean_absolute_difference_as_percent_of_the_mean_size": 0.2, "mean_absolute_difference_in_changes_between_members_as_percent_of_their_mean_size": 3.9}, "CCSD(T) against ωB97M-V": {"on_each_member's_sign": {"agree": 3, "disagree": 0}, "on_each_pair's_order": {"agree": 3, "disagree": 0}, "mean_difference": 0.05, "mean_absolute_difference_as_percent_of_the_mean_size": 0.4, "mean_absolute_difference_in_changes_between_members_as_percent_of_their_mean_size": 3.4}}}, {"quantity": "the threshold at 0 K of dissociative attachment, with the electron on what remains, in eV", "methods_and_checks": ["A threshold is the least energy that an electron has to bring for the parts at rest, with no barrier or resonance calculated, and a negative one means that the step gives out energy. Single points in PySCF, in a triple-zeta basis with diffuse functions (quadruple zeta for CCSD(T)), on ωB97X-D3(BJ) structures, with a shared spin–orbit shift and, unless the value is vertical, zero-point energy. A member may never have been made. Each ion has the lowest form that any start reached. Other isomers weren't searched for, and may lie lower. Thresholds of attachment aren't checked against measurements."], "members": [{"member": "e⁻ + SiCl2 → SiCl⁻ + Cl", "ωB97M-V": 3.43, "PBE0-D3(BJ)": 3.1, "r²SCAN-D4": 3.07, "B2GP-PLYP-D3(BJ)": 3.22, "CCSD(T)": 3.18}, {"member": "e⁻ + SiFCl2 → SiFCl⁻ + Cl", "ωB97M-V": 1.94, "PBE0-D3(BJ)": 2.01, "r²SCAN-D4": 2.14, "B2GP-PLYP-D3(BJ)": 2.0, "CCSD(T)": 1.96}, {"member": "e⁻ + SiF2Cl2 → SiF2Cl⁻ + Cl", "ωB97M-V": 2.22, "PBE0-D3(BJ)": 2.28, "r²SCAN-D4": 2.41, "B2GP-PLYP-D3(BJ)": 2.28, "CCSD(T)": 2.32}], "agreement": {"margin": 0.05, "all methods": {"on_each_member's_sign": {"agree": 3, "disagree": 0}, "on_each_pair's_order": {"agree": 3, "disagree": 0}}, "PBE0-D3(BJ) against ωB97M-V": {"on_each_member's_sign": {"agree": 3, "disagree": 0}, "on_each_pair's_order": {"agree": 3, "disagree": 0}, "mean_difference": -0.0667, "mean_absolute_difference_as_percent_of_the_mean_size": 6.1, "mean_absolute_difference_in_changes_between_members_as_percent_of_their_mean_size": 26.8}, "r²SCAN-D4 against ωB97M-V": {"on_each_member's_sign": {"agree": 3, "disagree": 0}, "on_each_pair's_order": {"agree": 3, "disagree": 0}, "mean_difference": 0.01, "mean_absolute_difference_as_percent_of_the_mean_size": 9.9, "mean_absolute_difference_in_changes_between_members_as_percent_of_their_mean_size": 37.6}, "B2GP-PLYP-D3(BJ) against ωB97M-V": {"on_each_member's_sign": {"agree": 3, "disagree": 0}, "on_each_pair's_order": {"agree": 3, "disagree": 0}, "mean_difference": -0.03, "mean_absolute_difference_as_percent_of_the_mean_size": 4.3, "mean_absolute_difference_in_changes_between_members_as_percent_of_their_mean_size": 18.1}, "CCSD(T) against ωB97M-V": {"on_each_member's_sign": {"agree": 3, "disagree": 0}, "on_each_pair's_order": {"agree": 3, "disagree": 0}, "mean_difference": -0.0433, "mean_absolute_difference_as_percent_of_the_mean_size": 4.9, "mean_absolute_difference_in_changes_between_members_as_percent_of_their_mean_size": 23.5}}}]}